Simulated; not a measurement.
{"property": "core-level binding energies and their shifts (XPS)", "surface": "bare wurtzite ZnO(10-10)", "species": "HF (hydrogen fluoride), after a reaction on the surface. It is split into F (bonded to the surface's Zn) and H (bonded to the surface's O). Within the adsorbate 1 F–H bond opened.", "structure_from": "r²SCAN+rVV10 in our DFT code relaxed it, after a search with a learned potential. That search was for the whole adsorbate and met this product on the way, so other products may lie lower, and the barrier to it wasn't calculated. In that functional it lies at -1.55 eV from the clean slab and the free adsorbate.", "series": ["Core levels of the products of the adsorption of the hydrides of C, N, O and F on bare wurtzite ZnO(10-10), changing the element", "Core levels of the products of the adsorption of the hydrogen halides on bare wurtzite ZnO(10-10), changing the halogen", "Core levels of the products of the adsorption of fluorinating gases on bare wurtzite ZnO(10-10), changing the gas", "Core levels of the products of the adsorption of HF on the bare nonpolar faces of hexagonal semiconductors, changing the compound", "Core levels of the products of the adsorption of HF on bare oxides, changing the oxide", "Core levels of the products of the adsorption of HF on wurtzite ZnO(10-10), changing how the surface is ended"], "slab": "The slab was cut from the bulk crystal, with 4 bilayers, of which the lowest 2 are held. Its back is bare and relaxed. Here its cell has 64 Zn, 64 O, F and H in all, on 1.34 nm², which makes 0.75 of the added species per nm².", "definition": "A binding energy is the energy that takes one electron out of that atom's core shell, with the other electrons relaxed and the nuclei held, as in the main line of an X-ray photoelectron spectrum (XPS). It counts from the clean face's vacuum level, with the substrate's own lines held where they are on the clean face, as spectra are aligned in practice. A measured spectrum counts from the sample's Fermi level, and so lies several eV lower, so it's the distances between the lines here, the substrate's included, that compare with one. A shift is this line less the other, so that a positive one is a higher binding energy. Its initial-state part is the change in the depth of the shell's Kohn–Sham level without a hole, and its final-state part is the rest, which is negative where the hole is better screened. Satellites, multiplets and vibrations are left out.", "method": "Plane-wave PAW DFT in VASP 6.6.1, in r²SCAN, HSE06 and PBEsol, all on that one structure, with a cutoff of 450 eV, real-space projectors, Gaussian smearing of 0.05 eV, the Γ point, and the Coulomb kernel cut off across the vacuum. The PAW files are Zn, O, F and H. Each energy is the difference of two self-consistent total energies, with and without the hole (ΔSCF). The hole is spherical and has no spin, and the rest of the core is frozen. The runs have no spin. The electron leaves the slab. Our own classical correction turns the thin slab, with a hole in every cell, into a thick solid with one hole. It treats the hole as a charge in a layered dielectric (after Komsa and Pasquarello, Phys. Rev. Lett. 110, 095505, 2013), whose permittivity is the slab's own answer to a field in r²SCAN. With a hole the bands' fillings are held, with few or no empty bands, so VASP's warnings of too few bands and of their order are expected. The energy is minimised until a step gains under 3 meV, or for at most 16 steps (twice, if those still gain over 30), in PBEsol from the ground state's orbitals, and then in each other functional from the last one's. That aims at the state which grows out of the ground state, though where the hole pulls an empty level down, electrons can drift into it. Charges are Bader's, from critic2, and count the hole's own. They're only a rough guide to a shift, since a hole makes its atom's basin swell, and the border between two atoms of one element moves easily. So a species' gain of Bader electrons overstates what the hole draws from the slab, most of all where its atom is bonded to the surface. A bond here is a distance within about 0.4 Å of the sum of two covalent radii.", "scale": "The calculation gives only differences, so each functional is made to match one measured line of each element, which no shift depends on: F 1s at 694.31 eV in HF gas (as given by Beach, 1985); Zn 2p3/2 at 1021.8 eV from the Fermi level in zinc (as given by the X-Ray Data Booklet), with HSE06 made to match r²SCAN on ZnMe2 gas instead; O 1s at 539.9 eV in H2O gas (as given by Ozaki et al., 2016). ", "known_errors": "Our lab check was on OH, water and small molecules on oxides, half of them on TiO₂. r²SCAN missed 14 measured shifts between two lines of one element in one sample by 0.30 eV on average, or 11% of their mean size (HSE06 by 0.31 eV and PBEsol by 0.29 eV), and by 1.1 at most, and had the right sign in 14 of the 14 of 0.2 eV or more. It missed 4 distances between lines of unlike elements by 0.34 eV on average, or 0.16% (HSE06 by 0.26 eV and PBEsol by 0.53 eV), and by 0.5 at most. That met our own marks. It had no case like this one, with such a species on this sort of substrate, so these values' errors may be larger. The scale of Zn is set in a metallic crystal, and carries over to other materials less well. On such scales r²SCAN's binding energies of gases were off from measurements by -0.1 to +0.1 eV for Sn, -1.2 to -0.3 eV for Ti, -1.1 to -0.3 eV for Cr, +0.3 to +0.4 eV for Fe and +0.2 to +0.9 eV for Co (at most 0.3%), and no other element was tested. A distance between such a line and another element's has that error too, and shifts between like compounds should be surer. On the molecules by which we chose the PAW files, r²SCAN's shifts differed on average from those of all-electron PySCF, whose whole core relaxes, by 0.03 eV for F (3%; 8 molecules; 0.01 eV in the final-state part alone), 0.14 eV for Zn (6%; 3 molecules; 0.29 eV in the final-state part alone) and 0.03 eV for O (2%; 8 molecules; 0.05 eV in the final-state part alone). In tests on a few insulators and semiconductors, a line moved by 0.03 eV on average and 0.16 at most with the holes twice as far apart, at the same coverage (21 holes, in PBEsol); by 0.03 eV on average and 0.10 at most with a thicker slab (9 holes, in PBEsol); by 0.01 eV on average and 0.08 at most with a finer k-mesh (15 holes, in PBEsol); by 0.03 eV on average and 0.13 at most with a cutoff of 600 eV and exact projectors (9 holes, in r²SCAN). Between our thin slabs of one compound, the distance of the substrate's own lines from each other varies by up to about 0.4 eV (0.7 in SrTiO₃). No shift of a surface species from a free molecule was checked against measurements, and such a one also has the error of the face's vacuum level. The lines are for this coverage, and include the field of the species in the other cells. In three PBEsol tests outside metals, a quarter of the coverage moved a line by 0.14 to 0.37 eV, or 14 to 27% of the species' change to the vacuum level. A line also depends on its structure: bonds 0.02 Å shorter moved one molecule's Hf 4f by 0.22 eV.", "substrate": {"about": "Its own lines are of a hole on one atom near the clean slab's middle, which is only 5 Å under its outermost atoms, moved by their initial-state shifts to the mean of that element's atoms there.", "binding_energy_eV": {"Zn 2p3/2": {"r²SCAN": 1026.1, "HSE06": 1026.16, "PBEsol": 1026.03}, "O 1s": {"r²SCAN": 535.47, "HSE06": 535.37, "PBEsol": 535.62}}, "electronic_permittivity_in_the_slab's_middle_in_r²SCAN": 4.6, "change_of_the_vacuum_level_from_the_clean_face's_in_r²SCAN_eV": 0.05}, "lines": [{"line": "F 1s", "atom": "F1", "which_is": "F, bonded to 2 Zn of the surface", "atoms_like_it_with_itself": 1, "bond_lengths_ang": {"surface Zn": [1.94, 2.07]}, "height_over_the_clean_face's_outermost_heavy_atom_ang": 1.4, "binding_energy_eV": {"r²SCAN": 688.88, "HSE06": 688.77, "PBEsol": 688.9}, "shifts": [{"from": "free HF's F bonded to H", "eV": {"r²SCAN": -5.43, "HSE06": -5.54, "PBEsol": -5.41}, "initial-state_part_in_r²SCAN_eV": -1.62, "final-state_part_in_r²SCAN_eV": -3.81}], "in_r²SCAN": {"bader_charge_without_and_with_the_hole_e": [-0.76, -0.02], "species'_gain_of_bader_electrons_with_the_hole": 0.26, "correction_for_the_hole's_images_already_included_eV": 2.51}}, {"line": "Zn 2p3/2", "atom": "Zn2", "which_is": "surface Zn bonded to 3 O, and to F of the species", "atoms_like_it_with_itself": 1, "bond_lengths_ang": {"O": [1.89, 1.97, 2.02], "species F": [2.07]}, "height_over_the_clean_face's_outermost_heavy_atom_ang": 0.0, "binding_energy_eV": {"r²SCAN": 1026.39, "HSE06": 1026.49, "PBEsol": 1026.3}, "shifts": [{"from": "the substrate's own line", "eV": {"r²SCAN": 0.29, "HSE06": 0.32, "PBEsol": 0.27}, "initial-state_part_in_r²SCAN_eV": -0.07, "final-state_part_in_r²SCAN_eV": 0.36}], "in_r²SCAN": {"bader_charge_without_and_with_the_hole_e": [1.32, 1.89], "correction_for_the_hole's_images_already_included_eV": 2.33}}, {"line": "Zn 2p3/2", "atom": "Zn3", "which_is": "surface Zn bonded to 3 O, and to F of the species", "atoms_like_it_with_itself": 1, "bond_lengths_ang": {"O": [1.93, 1.94, 2.08], "species F": [1.94]}, "height_over_the_clean_face's_outermost_heavy_atom_ang": 0.0, "binding_energy_eV": {"r²SCAN": 1026.89, "HSE06": 1027.01, "PBEsol": 1026.76}, "shifts": [{"from": "the substrate's own line", "eV": {"r²SCAN": 0.79, "HSE06": 0.84, "PBEsol": 0.73}, "initial-state_part_in_r²SCAN_eV": 0.39, "final-state_part_in_r²SCAN_eV": 0.4}], "in_r²SCAN": {"bader_charge_without_and_with_the_hole_e": [1.33, 1.92], "correction_for_the_hole's_images_already_included_eV": 2.33}}, {"line": "O 1s", "atom": "O4", "which_is": "surface O bonded to H and 3 Zn", "atoms_like_it_with_itself": 1, "bond_lengths_ang": {"H": [0.97], "Zn": [2.01, 2.04, 2.08]}, "height_over_the_clean_face's_outermost_heavy_atom_ang": 0.0, "binding_energy_eV": {"r²SCAN": 537.61, "HSE06": 537.58, "PBEsol": 537.58}, "shifts": [{"from": "the substrate's own line", "eV": {"r²SCAN": 2.14, "HSE06": 2.2, "PBEsol": 1.96}, "initial-state_part_in_r²SCAN_eV": 1.0, "final-state_part_in_r²SCAN_eV": 1.14}], "in_r²SCAN": {"bader_charge_without_and_with_the_hole_e": [-1.29, -0.85], "correction_for_the_hole's_images_already_included_eV": 2.35}}], "agreement_of_the_functionals": {"shifts_whose_sign_they_agree_on": 4, "shifts_whose_sign_they_disagree_on": 0, "their_mean_span": "0.13 eV, or 6% of the shifts' mean size"}, "clean_face's_top_atoms'_binding_energies_in_r²SCAN_eV": ["O bonded to 3 Zn, 0.0 Å deep: 534.74", "Zn bonded to 3 O, 0.3 Å deep: 1026.92", "Zn bonded to 4 O, 0.8 Å deep: 1025.75", "O bonded to 4 Zn, 1.0 Å deep: 535.83"], "structure": {"about": "In Å, with z along the outward normal. The atoms with lines are numbered, and the rest of the species and the slab's nearest atoms follow.", "cell_ang": [[12.903, 0.0, 0.0], [0.0, 10.392, 0.0], [0.0, 0.0, 21.0]], "atoms": ["F1 0.00 0.00 0.00", "Zn2 -1.55 0.24 -1.35", "Zn3 1.34 -0.01 -1.40", "O4 1.48 2.07 -1.40", "H 1.38 2.29 -0.46", "O -1.72 2.13 -1.36", "O 3.04 -0.43 -2.23", "O -0.16 -0.51 -2.53", "Zn 3.16 2.75 -2.26", "O -3.24 -0.47 -2.20", "Zn -0.22 2.70 -2.33", "Zn -0.18 -2.43 -2.25", "O 1.47 -2.99 -1.42", "Zn 3.11 -2.42 -2.20", "Zn -3.34 2.68 -2.16", "O 3.09 2.10 -4.12", "O -0.09 -5.73 -2.34", "O -0.11 2.12 -4.20", "O 3.08 -5.69 -2.32", "O 4.70 2.13 -1.34", "Zn 3.07 0.13 -4.17", "Zn -0.13 0.16 -4.32", "Zn -3.30 0.12 -4.13", "Zn -3.32 -2.44 -2.15", "Zn -4.91 0.29 -1.68", "O -1.72 -3.13 -1.38", "Zn 4.72 0.31 -1.68", "Zn 1.47 -4.79 -1.76"]}, "run_times": ["the ground state of a slab in VASP, in PBEsol and then r²SCAN and then HSE06, with its answer to a field (130 atoms): 3,320 s on 16 vCPUs (Intel Xeon).", "a core hole of a slab in VASP, in PBEsol and then r²SCAN and then HSE06, 4 runs (130 atoms): 2,177 to 4,211 s each on 16 vCPUs (AMD EPYC)."]}